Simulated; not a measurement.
{"material": "amorphous SiO₂/largely crystalline HfO₂ with an oxide layer of 50% Ce and 50% Ti", "family": "dipole layers between amorphous silica and largely crystalline hafnia", "design": {"dopant": "Ti", "codopant": "Ce", "share": 50}, "added_cations_1e14_per_cm2": {"Ce": 3.63, "Ti": 3.63}, "method": "Learned potentials made this structure. NEP89 quenched the two films, and PET-MAD relaxed them, and then, with every mass set to 25 u, melted the middle of the stack at 5000 K, held it at 3200 K for 4.5 ps, cooled it to 1400 K in 9 ps and then to 100 K, and relaxed it. r²SCAN at 500 eV (PAW, Γ point, dipole correction) then relaxed it for up to 12 steps, towards 0.12 eV/Å. Atoms tagged 0 stayed where the potentials put them, and those tagged 2 moved as one body. The undoped stacks' and crystalline oxides' values were calculated beforehand in the DFT code, with the same PAW files. A threshold shift is the vacuum step of a blank, which is the same stack with a layer of HfO₂, less this stack's.", "check_against_measurements": "This method missed its check: for six elements, differences between mean shifts were 0.32 V off, where 0.25 was allowed and predicting no change gives 0.44. That supports a large change's direction, and not its size. The other quantities are unchecked. No measured shift was compared for Ce. Measured with Ti alone, in other stacks: about +0.25 V for 1 nm of its oxide (Maeng et al., Applied Physics Letters 96, 082905, 2010).", "limits": "There is no silicon channel, gate metal or fixed charge, and the layer was put at the interface by hand. The potentials have no explicit long-range electrostatics. PET-MAD's energies favour large dipoles more than r²SCAN's do, so it probably exaggerates differences between layers. The slab's free faces can set its gap. The melt's height is fixed by an assumed volume for each oxide, which the added thickness mostly repeats.", "note": "This is one small glass. Its step scatters from glass to glass by 0.6 to 1.2 V, depending on the layer, so only the mean of many is a prediction. A state's shares are as the DFT code divides it among the atoms, and another division would give other shares.", "zero_of_the_shifts": "The blank only adds HfO₂ to HfO₂, which should shift nothing, yet its vacuum step lies 0.26 ± 0.05 V from that of the stack with no layer, for an unknown cause. So the zero of these shifts is unsure by about that much, and those from the blank were mostly more negative than the measured ones.", "threshold_shift_of_all_cells_V": {"mean": -0.348, "standard_error": 0.055, "cells": 124, "mean_from_the_stack_with_no_layer": -0.085}, "r2SCAN": {"vacuum_step_hafnia_less_silica_eV": -0.892, "slab_gap_eV": 1.678, "highest_filled_state_shares": {"Si": 0.0, "O": 0.94, "Hf": 0.05, "Ti": 0.0, "Ce": 0.01}, "lowest_empty_state_shares": {"Si": 0.0, "O": 0.03, "Hf": 0.0, "Ti": 0.0, "Ce": 0.96}, "threshold_shift_V": -0.96, "largest_force_left_eV_per_angstrom": 0.109, "dopants": {"Ce": {"effective_coordination_number": 5.26, "oxygen_bond_angstrom": 2.237, "share_of_its_oxygens_on_Si": 0.22, "share_of_its_oxygens_on_Hf": 0.67}, "Ti": {"effective_coordination_number": 4.53, "oxygen_bond_angstrom": 1.896, "share_of_its_oxygens_on_Si": 0.24, "share_of_its_oxygens_on_Hf": 0.71}}, "Si_O_Si_bridges": 42, "oxygens_on_one_Si": 12, "O_O_bonds": 0}, "structure_from_the_learned_potentials": {"cell_angstrom": [10.5, 10.5, 29.0], "elements": "Si Si Si O O O O O Si O O O O O O O O O Si O Si O O O Si O O O O O Si O Si O O Si Si O Si Si Si O O O Si O O O Si O O Si O Si Si O O O O O O O O Si O O O Si Si O Si Si Hf O O Hf Hf O Hf O O O O O O Hf O Hf O Hf Hf O O Hf Hf O O O O Hf O O Hf O O O O Hf Hf Hf O Hf O O O O O Hf O O O O O Hf O Hf Hf O Hf O O O Hf O Hf O O O O O Hf O O O Ti O Ce O Ti Ti O O O O O O Ce Ce O Ce O O O O O O O Ti", "tags": "101000110010010110110100101010110101100011110110011011010001100101011000122122212221121222221212122211121121112211112121112121221111222221211121111111111111111111111111", "positions_angstrom": [[7.747, 9.395, 12.68], [5.356, 6.507, 5.81], [5.503, 1.646, 9.138], [4.18, 5.397, 5.649], [1.628, 4.806, 5.578], [1.114, 8.47, 7.744], [4.745, 2.586, 10.22], [8.018, 1.296, 17.938], [8.049, 5.33, 6.022], [6.78, 2.412, 8.475], [9.74, 6.995, 16.502], [6.089, 2.103, 5.958], [2.906, 4.525, 7.873], [1.567, 2.32, 13.989], [0.042, 10.028, 5.946], [6.93, 3.831, 10.403], [5.292, 6.596, 13.994], [6.75, 5.894, 5.217], [3.288, 5.526, 9.086], [7.888, 6.369, 14.365], [1.043, 8.726, 6.152], [5.479, 8.14, 9.708], [2.514, 9.02, 5.593], [9.442, 9.755, 8.278], [10.471, 2.38, 9.082], [4.476, 9.098, 7.496], [3.673, 9.655, 10.823], [7.927, 3.803, 6.53], [1.695, 0.738, 11.697], [8.487, 1.21, 6.727], [1.449, 4.27, 10.978], [1.105, 3.25, 9.699], [0.017, 8.71, 8.902], [2.437, 3.323, 11.811], [3.513, 2.834, 5.936], [2.36, 1.909, 12.617], [8.47, 3.949, 10.84], [0.571, 7.324, 5.492], [4.574, 1.642, 6.31], [4.758, 7.742, 8.33], [8.484, 1.817, 13.106], [9.041, 2.527, 9.623], [5.892, 0.257, 9.828], [6.291, 9.323, 11.892], [0.358, 5.767, 5.931], [9.096, 4.992, 9.65], [0.949, 9.237, 10.181], [5.62, 6.753, 7.393], [9.351, 6.058, 8.456], [2.184, 5.495, 10.242], [8.744, 8.19, 12.249], [4.083, 9.208, 5.916], [4.705, 5.157, 9.794], [2.391, 2.859, 15.312], [9.804, 0.37, 7.15], [9.687, 7.405, 9.282], [4.896, 7.964, 5.191], [0.142, 5.61, 7.552], [4.504, 1.344, 7.914], [9.083, 1.942, 14.631], [5.279, 4.286, 12.317], [0.369, 1.413, 7.854], [4.37, 0.25, 5.492], [5.385, 3.997, 10.716], [9.456, 5.36, 5.195], [2.066, 8.755, 12.647], [3.315, 7.041, 8.497], [2.091, 9.675, 11.322], [5.295, 9.485, 10.628], [8.207, 6.273, 7.342], [3.06, 4.377, 6.25], [7.349, 2.369, 6.939], [6.37, 7.683, 18.31], [9.772, 5.265, 23.753], [6.276, 8.072, 23.808], [7.818, 0.115, 19.599], [1.026, 9.223, 23.377], [9.774, 0.014, 23.754], [8.023, 3.972, 23.382], [2.953, 6.572, 15.732], [1.024, 7.753, 21.987], [1.023, 5.228, 21.795], [2.773, 5.265, 23.748], [3.855, 1.475, 13.018], [0.473, 1.283, 17.825], [2.774, 1.389, 22.278], [6.515, 3.778, 19.382], [8.026, 9.222, 23.381], [6.271, 2.822, 23.809], [6.273, 1.386, 22.284], [1.024, 3.973, 23.376], [8.022, 2.501, 21.995], [4.78, 4.251, 17.351], [2.775, 6.639, 22.278], [8.074, 4.942, 19.677], [4.532, 10.478, 21.796], [4.391, 8.989, 14.648], [2.775, 8.075, 23.804], [4.53, 5.229, 21.797], [4.524, 3.972, 23.379], [2.641, 3.882, 19.411], [2.667, 6.375, 20.184], [2.666, 7.891, 18.75], [8.025, 7.752, 21.992], [9.71, 0.838, 20.173], [6.893, 2.085, 13.041], [8.023, 5.225, 21.798], [0.943, 5.861, 15.978], [9.788, 7.571, 18.435], [1.037, 0.29, 19.515], [4.527, 7.753, 21.99], [9.772, 1.386, 22.281], [6.336, 6.61, 16.352], [9.842, 4.013, 19.199], [8.047, 6.283, 18.134], [6.391, 6.393, 20.078], [8.023, 10.476, 21.799], [5.252, 2.55, 13.898], [6.274, 5.263, 23.756], [8.033, 3.981, 16.917], [3.666, 3.797, 14.825], [2.944, 9.072, 20.239], [1.022, 10.478, 21.794], [4.047, 10.467, 16.215], [9.777, 8.074, 23.805], [4.394, 10.478, 19.662], [4.528, 9.223, 23.379], [1.022, 2.502, 21.987], [1.06, 4.958, 19.709], [6.022, 9.238, 19.528], [6.215, 1.179, 20.194], [9.811, 6.475, 20.139], [6.276, 6.636, 22.282], [4.525, 2.503, 21.989], [9.773, 6.637, 22.28], [6.275, 0.013, 23.757], [2.776, 0.015, 23.747], [1.168, 6.297, 18.063], [2.772, 2.825, 23.802], [5.901, 9.062, 16.715], [4.64, 5.462, 15.794], [2.728, 1.2, 20.123], [9.774, 2.824, 23.806], [5.516, 1.409, 15.499], [6.033, 8.216, 15.096], [2.112, 9.43, 15.522], [9.712, 6.438, 12.965], [0.954, 6.959, 14.291], [2.535, 8.234, 14.404], [8.309, 5.671, 16.131], [8.037, 5.192, 12.08], [9.771, 4.883, 15.246], [8.32, 8.867, 18.631], [3.438, 9.564, 17.9], [6.223, 4.277, 14.799], [0.297, 4.946, 11.839], [9.78, 2.462, 16.656], [6.256, 2.478, 17.432], [2.861, 1.559, 16.092], [4.488, 4.912, 19.504], [1.427, 3.838, 16.198], [8.595, 0.275, 12.538], [4.832, 1.056, 17.95], [9.076, 2.902, 12.018], [0.756, 8.919, 18.722], [4.439, 6.91, 18.246], [7.298, 9.155, 14.238], [6.554, 5.396, 13.387]]}, "structure_after_r2SCAN": {"cell_angstrom": [10.5, 10.5, 29.0], "elements": "Si Si Si O O O O O Si O O O O O O O O O Si O Si O O O Si O O O O O Si O Si O O Si Si O Si Si Si O O O Si O O O Si O O Si O Si Si O O O O O O O O Si O O O Si Si O Si Si Hf O O Hf Hf O Hf O O O O O O Hf O Hf O Hf Hf O O Hf Hf O O O O Hf O O Hf O O O O Hf Hf Hf O Hf O O O O O Hf O O O O O Hf O Hf Hf O Hf O O O Hf O Hf O O O O O Hf O O O Ti O Ce O Ti Ti O O O O O O Ce Ce O Ce O O O O O O O Ti", "tags": "101000110010010110110100101010110101100011110110011011010001100101011000122122212221121222221212122211121121112211112121112121221111222221211121111111111111111111111111", "positions_angstrom": [[7.594, 9.456, 12.649], [5.356, 6.507, 5.81], [5.509, 1.632, 9.126], [4.18, 5.397, 5.649], [1.628, 4.806, 5.578], [1.114, 8.47, 7.744], [4.721, 2.549, 10.206], [7.759, 1.361, 17.781], [8.049, 5.33, 6.022], [6.78, 2.412, 8.475], [9.439, 7.062, 16.303], [6.089, 2.103, 5.958], [2.906, 4.525, 7.873], [1.35, 2.379, 13.831], [0.042, 10.028, 5.946], [6.874, 3.838, 10.356], [5.039, 6.669, 13.832], [6.75, 5.894, 5.217], [3.251, 5.538, 9.076], [7.63, 6.491, 14.233], [1.043, 8.726, 6.152], [5.442, 8.139, 9.726], [2.514, 9.02, 5.593], [9.442, 9.755, 8.278], [10.456, 2.39, 9.068], [4.476, 9.098, 7.496], [3.609, 9.74, 10.717], [7.927, 3.803, 6.53], [1.589, 0.813, 11.556], [8.487, 1.21, 6.727], [1.371, 4.334, 10.924], [1.06, 3.328, 9.628], [0.017, 8.71, 8.902], [2.375, 3.383, 11.734], [3.513, 2.834, 5.936], [2.223, 1.965, 12.515], [8.405, 3.975, 10.809], [0.571, 7.324, 5.492], [4.574, 1.642, 6.31], [4.758, 7.742, 8.33], [8.321, 1.856, 13.036], [9.027, 2.538, 9.608], [5.914, 0.237, 9.791], [6.12, 9.37, 11.918], [0.358, 5.767, 5.931], [9.04, 5.007, 9.638], [0.913, 9.265, 10.15], [5.62, 6.753, 7.393], [9.351, 6.058, 8.456], [2.132, 5.56, 10.221], [8.561, 8.255, 12.162], [4.083, 9.208, 5.916], [4.669, 5.149, 9.752], [2.147, 2.943, 15.159], [9.804, 0.37, 7.15], [9.7, 7.397, 9.289], [4.896, 7.964, 5.191], [0.142, 5.61, 7.552], [4.504, 1.344, 7.914], [8.894, 1.964, 14.563], [5.136, 4.303, 12.235], [0.369, 1.413, 7.854], [4.37, 0.25, 5.492], [5.33, 3.981, 10.657], [9.456, 5.36, 5.195], [2.005, 8.84, 12.551], [3.315, 7.041, 8.497], [2.045, 9.76, 11.238], [5.224, 9.513, 10.589], [8.207, 6.273, 7.342], [3.06, 4.377, 6.25], [7.349, 2.369, 6.939], [6.074, 7.769, 18.166], [9.431, 5.358, 23.572], [5.934, 8.165, 23.627], [7.51, 0.178, 19.44], [0.684, 9.316, 23.196], [9.433, 0.108, 23.573], [7.682, 4.066, 23.201], [2.686, 6.645, 15.615], [0.683, 7.846, 21.806], [0.681, 5.322, 21.614], [2.432, 5.358, 23.568], [3.684, 1.488, 12.981], [0.254, 1.351, 17.733], [2.433, 1.482, 22.098], [6.198, 3.897, 19.233], [7.685, 9.315, 23.201], [5.93, 2.916, 23.628], [5.932, 1.479, 22.103], [0.682, 4.066, 23.196], [7.68, 2.595, 21.814], [4.505, 4.34, 17.201], [2.434, 6.732, 22.098], [7.77, 5.042, 19.515], [4.191, 10.572, 21.615], [4.177, 9.061, 14.537], [2.434, 8.168, 23.623], [4.188, 5.322, 21.616], [4.183, 4.066, 23.198], [2.308, 4.003, 19.207], [2.326, 6.49, 20.002], [2.338, 7.978, 18.555], [7.683, 7.845, 21.812], [9.398, 0.87, 20.004], [6.736, 2.136, 12.972], [7.682, 5.319, 21.618], [0.666, 5.932, 15.821], [9.469, 7.652, 18.232], [0.764, 0.287, 19.423], [4.185, 7.846, 21.81], [9.43, 1.48, 22.1], [6.046, 6.692, 16.203], [9.529, 4.098, 19.042], [7.749, 6.347, 17.944], [6.09, 6.488, 19.9], [7.682, 10.57, 21.618], [5.076, 2.62, 13.796], [5.932, 5.356, 23.575], [7.778, 4.016, 16.779], [3.436, 3.867, 14.674], [2.508, 9.223, 20.025], [0.681, 10.571, 21.614], [3.806, 10.575, 16.066], [9.436, 8.168, 23.624], [4.08, 10.568, 19.479], [4.186, 9.316, 23.198], [0.68, 2.595, 21.806], [0.736, 5.062, 19.54], [5.697, 9.312, 19.384], [5.906, 1.274, 19.986], [9.478, 6.571, 19.954], [5.934, 6.73, 22.102], [4.183, 2.597, 21.808], [9.432, 6.731, 22.099], [5.933, 0.106, 23.576], [2.434, 0.109, 23.566], [0.851, 6.374, 17.875], [2.431, 2.918, 23.622], [5.682, 9.154, 16.573], [4.371, 5.537, 15.64], [2.417, 1.3, 19.954], [9.433, 2.918, 23.625], [5.301, 1.502, 15.398], [5.823, 8.304, 14.969], [1.873, 9.526, 15.369], [9.508, 6.484, 12.852], [0.721, 7.049, 14.143], [2.341, 8.306, 14.304], [8.02, 5.718, 15.975], [7.889, 5.229, 12.018], [9.501, 4.968, 15.07], [7.999, 8.927, 18.48], [3.222, 9.585, 17.71], [6.01, 4.381, 14.692], [0.18, 4.959, 11.766], [9.529, 2.476, 16.577], [5.982, 2.572, 17.358], [2.607, 1.652, 15.953], [4.165, 5.03, 19.338], [1.157, 3.92, 16.015], [8.442, 0.324, 12.466], [4.512, 1.141, 17.792], [8.964, 2.941, 11.997], [0.436, 8.986, 18.473], [4.138, 6.977, 18.097], [7.172, 9.241, 14.211], [6.331, 5.493, 13.271]]}, "run_times": ["melt and quench of 2 cells with the learned potential PET-MAD, 64 runs (168 atoms): 2,435 to 5,540 s each on 4 vCPUs (AMD EPYC, Intel Xeon).", "r²SCAN relaxation, 128 runs (168 atoms): 388 to 6,854 s each on 16 vCPUs (AMD EPYC, Intel Xeon).", "HSE06 single point, 3 runs (168 atoms): 588 to 840 s each on 16 vCPUs (AMD EPYC)."]}